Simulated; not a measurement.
{"formula": "Ba5SrZn6", "space_group": "Cmmm", "property": "plasma frequency and Fermi velocity", "method": {"name": "r²SCAN", "program": "The DFT code and BoltzTraP2 26.3.1", "known_error": "In our tests on 28 metals, its plasma frequencies missed the measured ones by 13% in the median and were mostly too high, most of all in the magnets Fe and FeSn, at 1.7 and 2.6 times the measured."}, "notes": ["BoltzTraP2 interpolated the bands from 1632 irreducible k-points. The sums over the Fermi surface are at 300 K, without spin–orbit coupling. The plasma frequency is Drude's, unscreened. All electrons are taken to have one mean free path λ, which isn't calculated. Correlations that make electrons heavier are left out."], "structure": {"cell": {"a": 5.741, "b": 17.219, "c": 8.046}, "sites": [["Ba", "2a", 0, 0, 0], ["Ba", "4i", 0, 0.3328, 0], ["Ba", "4j", 0, 0.3332, 0.5], ["Sr", "2d", 0, 0, 0.5], ["Zn", "4l", 0, 0.5, 0.2607], ["Zn", "8n", 0, 0.1635, 0.2555]], "relaxed_in": "r²SCAN", "starting_structure": "a calculated one from the Alexandria database"}, "values": {"plasma_frequency_eV": 3.89, "rms_fermi_velocity_1e5_m_per_s": 5.24, "resistivity_times_mean_free_path_1e-16_ohm_m2": 17.8, "lowest_plasma_frequency_eV": 3.69, "highest_plasma_frequency_eV": 4.02, "resistivity_times_mean_free_path_along_best_axis_1e-16_ohm_m2": 16.3, "resistivity_times_mean_free_path_along_worst_axis_1e-16_ohm_m2": 20.2}, "ground_state": {"method": "r²SCAN", "program": "dft", "energy_above_hull_meV_per_atom": 37, "magnetic_order": "none"}, "notes_on_the_results": {"notes": ["The plasma frequency is 4.02 eV along a, 3.94 along b and 3.69 along c, with a root mean square of 3.89. On their own k-mesh, these sums have 0.70 states per eV and atom at the Fermi level.", "The resistivity times λ is 16.3 × 10⁻¹⁶ Ω m² along a, 17.4 along b and 20.2 along c, with a harmonic mean of 17.8."]}, "run_times": {"this_property": ["r²SCAN single point with band energies, 9 runs (12 atoms, 144 k-points): from 11 s (bands at 45 k-points) to 94 s (bands at 1,632 k-points) on 16 vCPUs (AMD EPYC), summing to 5.5 min.", "BoltzTraP2, band interpolation and Boltzmann transport, 5 runs (12 atoms, 10 bands): from 3 s (45 irreducible k-points) to 14 s (1,632 irreducible k-points) on 4 vCPUs (AMD EPYC), summing to 31 s.", "Together these used 91 vCPU-minutes."]}}